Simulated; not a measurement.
{"material": "amorphous Si₆₉Zr₁₅Y₉B₇ oxide", "family": "silicate glasses and oxynitrides", "design": {"base": "Si", "second": "B", "second_percent": 7, "third": "Y", "third_percent": 9, "fourth": "Zr", "fourth_percent": 15, "nitrogen": 0}, "nominal_atomic_percent": {"B": 2.4, "O": 65.75, "Si": 23.63, "Y": 3.08, "Zr": 5.14}, "method": "One cell of this glass, which learned potentials quenched from the melt and DFT then relaxed. One cell's values scatter about the glass's. Springs kept the hot anions from pairing. So fast a quench leaves more disorder than a real glass has, and the composition may really crystallise or unmix. VASP then calculated the cells in r²SCAN+rVV10 at one k-point, without spin. A cell counts as relaxed if no force is over 0.15 eV/Å. A learned potential proposes how the ions follow a strain or a field, and directions in which it slides are pinned. That can leave one cell's modulus a fifth too high. The moduli are Voigt's averages, an upper bound. Neighbours are counted within 1.32 times the cation's usual distance to its three nearest anions, and their means are over the cations. The mean bond length averages each kind of bond's median. The formation energy is from the elements' crystals and molecules, whose runs had their own cutoff and k-meshes, with no correction. The electrons' responses are plain r²SCAN's. The spectrum is of independent electrons on a finer mesh, with the empty bands raised by HSE06's shift. Tauc's line is fitted where α is 30,000 to 200,000 per cm, and no gap is given where it ends well below the cells' lowest transitions. The index is at 633 nm, from ε∞ in a finite field, with that spectrum's dispersion.", "check_against_measurements": {"summary": "Against measurements on dense films and bulk glasses of oxides and oxynitrides, this method's mean error, and its root-mean-square error in a change, were: density 1% low and 5% (45 cases); Young's modulus 18% low and 21% (29 cases); index 1% high and 3% (34 cases); dielectric constant κ 3% low and 37% (76 cases); Tauc gap 13% low and 23% (31 cases, and 1 with no value). Over amorphous materials of all sorts, they were 1% high and 2% for 50 bond lengths, and 1% high and 13% for 53 coordination numbers. No formation energy or thermal conductivity was compared.", "properties": {"density": {"bar": "met", "least_change_taken_as_resolved": "12%"}, "Young's modulus": {"bar": "missed, with an error in a change of 21% (23% among films), against a bar of 11% and 64% for predicting no change", "least_change_taken_as_resolved": "26%"}, "refractive index": {"bar": "missed, with an error in a change of 4.1% among films, against a bar of 3.5% and 19% for predicting no change", "least_change_taken_as_resolved": "7%"}, "dielectric constant κ": {"bar": "missed, with an error in a change of 37% (45% among films), against a bar of 15% and 90% for predicting no change", "least_change_taken_as_resolved": "45%"}, "Tauc gap": {"bar": "missed, with an error in a change of 23%, against a bar of 9% and 39% for predicting no change", "least_change_taken_as_resolved": "26%"}, "mean bond length": {"bar": "missed, with an error in a change of 2.7% among films, against a bar of 2% and 22% for predicting no change", "least_change_taken_as_resolved": "4%"}, "mean coordination number": {"bar": "missed, with an error in a change of 13% (15% among films), against a bar of 10% and 69% for predicting no change", "least_change_taken_as_resolved": "17%"}}}, "atoms_in_the_cell": {"B": 2, "O": 67, "Si": 24, "Y": 4, "Zr": 5}, "density_g_per_cm3": 2.782, "youngs_modulus_gpa": 58.556, "mean_coordination": 4.514, "mean_bond_length_angstrom": 1.824, "formation_energy_ev_per_atom": -3.09, "bulk_modulus_gpa": 34.161, "shear_modulus_gpa": 24.111, "failures": [], "structure_from_the_learned_potential": {"cubic_cell_side_angstrom": 11.619, "positions_angstrom": {"B": [[3.435, 6.561, 7.632], [1.379, 5.255, 7.589]], "O": [[7.319, 7.796, 8.617], [1.374, 3.456, 0.517], [4.655, 6.489, 8.095], [2.232, 9.398, 5.105], [3.008, 2.499, 3.428], [0.467, 8.16, 6.604], [5.826, 2.737, 0.422], [10.621, 1.19, 7.619], [7.373, 2.361, 3.347], [6.446, 3.122, 5.826], [0.288, 7.609, 9.167], [4.312, 9.024, 9.952], [3.88, 4.229, 1.554], [7.432, 7.174, 3.635], [6.039, 11.574, 1.884], [7.712, 8.917, 1.74], [8.596, 9.776, 9.751], [0.17, 5.149, 8.225], [0.257, 2.304, 2.633], [0.229, 10.019, 8.404], [1.23, 11.385, 3.584], [1.11, 6.042, 1.668], [10.79, 4.598, 0.676], [9.751, 3.183, 3.736], [9.776, 8.471, 7.792], [1.126, 0.106, 6.624], [1.324, 6.862, 4.628], [9.204, 2.337, 1.262], [7.278, 0.196, 10.89], [2.405, 5.851, 8.234], [1.057, 5.644, 10.702], [10.127, 6.087, 10.222], [11.586, 2.049, 5.285], [9.878, 0.399, 10.059], [2.92, 10.687, 8.198], [6.83, 0.767, 6.85], [10.144, 8.095, 1.017], [9.929, 9.738, 3.051], [7.787, 4.766, 4.331], [5.559, 9.037, 3.389], [9.311, 10.599, 0.528], [5.785, 7.151, 1.588], [5.592, 10.671, 8.448], [7.827, 10.71, 4.361], [5.487, 5.273, 11.427], [3.61, 10.916, 3.533], [0.835, 0.939, 0.558], [3.089, 7.397, 6.56], [7.676, 5.277, 1.715], [11.196, 2.564, 10.083], [3.732, 3.434, 10.581], [7.587, 6.673, 11.289], [0.96, 0.653, 9.217], [1.681, 8.97, 2.559], [9.474, 0.674, 3.163], [7.771, 9.983, 7.201], [5.327, 10.42, 5.908], [9.742, 6.193, 2.784], [10.342, 11.251, 5.385], [3.506, 1.157, 0.949], [4.296, 1.621, 6.952], [5.34, 3.989, 3.623], [5.248, 1.084, 4.708], [0.364, 4.456, 4.119], [4.115, 0.124, 10.316], [1.582, 4.799, 6.315], [3.002, 5.003, 3.998]], "Si": [[9.371, 10.974, 4.067], [4.668, 3.845, 0.168], [8.686, 11.08, 10.697], [0.817, 4.971, 0.532], [11.611, 6.075, 9.577], [11.35, 8.538, 7.994], [8.886, 2.136, 2.823], [8.241, 5.839, 3.24], [10.965, 1.236, 9.219], [6.585, 8.131, 2.64], [11.243, 0.744, 6.166], [6.563, 6.03, 0.746], [3.808, 3.873, 3.135], [1.621, 5.214, 4.765], [4.255, 10.475, 9.309], [11.322, 2.992, 3.98], [6.405, 10.823, 7.063], [1.357, 11.104, 8.147], [6.726, 3.537, 4.288], [1.831, 7.973, 5.772], [8.325, 8.977, 8.352], [2.2, 10.072, 3.565], [9.247, 9.381, 1.567], [5.697, 1.725, 6.167]], "Y": [[0.117, 7.534, 2.7], [2.426, 1.779, 10.76], [3.457, 0.025, 5.781], [5.639, 7.32, 9.703]], "Zr": [[9.452, 6.214, 0.444], [5.554, 0.785, 0.225], [11.087, 2.425, 0.549], [5.891, 10.977, 3.745], [2.02, 1.151, 2.3]]}}, "structure_relaxed_by_dft": {"cubic_cell_side_angstrom": 11.547, "positions_angstrom": {"B": [[3.504, 6.516, 7.574], [1.461, 5.174, 7.535]], "O": [[7.345, 7.934, 8.834], [1.404, 3.341, 0.604], [4.732, 6.491, 8.038], [2.289, 9.336, 5.027], [2.958, 2.509, 3.417], [0.552, 8.184, 6.597], [5.827, 2.741, 0.425], [10.521, 1.189, 7.615], [7.294, 2.325, 3.388], [6.34, 3.115, 5.849], [0.303, 7.489, 9.117], [4.203, 8.953, 9.948], [3.852, 4.217, 1.511], [7.38, 7.144, 3.604], [6.043, 11.503, 1.823], [7.63, 8.896, 1.703], [8.811, 10.048, 9.453], [0.245, 5.051, 8.159], [0.197, 2.228, 2.602], [0.191, 9.935, 8.457], [1.229, 11.367, 3.671], [1.039, 5.978, 1.678], [10.727, 4.45, 0.687], [9.654, 3.18, 3.7], [9.728, 8.382, 7.687], [1.059, 0.052, 6.59], [1.293, 6.824, 4.619], [9.078, 2.279, 1.238], [7.263, 0.247, 10.776], [2.484, 5.788, 8.176], [1.083, 5.503, 10.659], [10.088, 5.951, 10.158], [11.462, 2.028, 5.268], [9.913, 0.711, 10.246], [2.879, 10.566, 8.122], [6.707, 0.731, 6.825], [10.065, 8.016, 0.995], [9.847, 9.653, 3.029], [7.717, 4.746, 4.381], [5.471, 8.989, 3.347], [9.276, 10.524, 0.483], [5.739, 7.1, 1.556], [5.54, 10.497, 8.39], [7.723, 10.626, 4.322], [5.469, 5.241, 11.329], [3.562, 10.895, 3.378], [0.834, 0.857, 0.542], [3.133, 7.331, 6.49], [7.603, 5.183, 1.762], [11.38, 2.675, 9.981], [3.741, 3.402, 10.461], [7.596, 6.592, 11.271], [0.983, 0.648, 9.145], [1.586, 8.965, 2.504], [9.397, 0.658, 3.157], [7.662, 9.85, 7.044], [5.182, 10.369, 5.829], [9.683, 6.129, 2.793], [10.214, 11.15, 5.388], [3.51, 1.195, 0.924], [4.166, 1.6, 6.921], [5.302, 3.98, 3.595], [5.152, 1.115, 4.672], [0.366, 4.405, 4.09], [4.077, 0.136, 10.208], [1.661, 4.728, 6.255], [2.987, 5.034, 3.916]], "Si": [[9.273, 10.88, 4.048], [4.65, 3.822, 0.138], [8.713, 11.149, 10.617], [0.824, 4.849, 0.574], [0.031, 5.945, 9.524], [11.293, 8.455, 7.973], [8.788, 2.11, 2.808], [8.182, 5.788, 3.263], [10.979, 1.344, 9.176], [6.521, 8.093, 2.612], [11.122, 0.721, 6.144], [6.534, 5.952, 0.765], [3.777, 3.871, 3.093], [1.621, 5.181, 4.719], [4.186, 10.38, 9.242], [11.222, 2.956, 3.941], [6.292, 10.701, 6.977], [1.324, 10.988, 8.11], [6.655, 3.518, 4.314], [1.876, 7.931, 5.727], [8.334, 9.023, 8.272], [2.163, 10.032, 3.507], [9.18, 9.312, 1.529], [5.584, 1.714, 6.161]], "Y": [[0.071, 7.492, 2.701], [2.386, 1.798, 10.652], [3.318, 0.093, 5.651], [5.601, 7.312, 9.717]], "Zr": [[9.432, 6.1, 0.452], [5.518, 0.801, 0.179], [10.969, 2.299, 0.51], [5.807, 10.937, 3.686], [2.014, 1.148, 2.26]]}}, "run_times": ["melt and quench on the learned potential PET-MAD-S 1.6 (with VASP's single points, to correct its pressure), 6 runs (100 to 102 atoms): 5,758 to 8,012 s each on 4 vCPUs (AMD EPYC).", "r²SCAN+rVV10 relaxation in VASP, 6 runs (100 to 102 atoms): 337 to 1,349 s each on 16 vCPUs (AMD EPYC, Intel Xeon).", "r²SCAN response to a field in VASP, 4 runs (100 to 102 atoms): 1,146 to 2,161 s each on 16 vCPUs (AMD EPYC, Intel Xeon).", "r²SCAN+rVV10 force constants in VASP, 4 runs (100 to 102 atoms): 416 to 965 s each on 16 vCPUs (AMD EPYC, Intel Xeon).", "r²SCAN+rVV10 elastic constants in VASP, 6 runs (100 to 102 atoms): 692 to 1,207 s each on 16 vCPUs (AMD EPYC, Intel Xeon).", "HSE06 levels in VASP, 4 runs (100 to 102 atoms): 198 to 308 s each on 16 vCPUs (AMD EPYC, Intel Xeon).", "r²SCAN optical spectrum in VASP, 4 runs (100 to 102 atoms): 542 to 830 s each on 16 vCPUs (AMD EPYC, Intel Xeon).", "r²SCAN response to a field in VASP (again, by damped steps, as the Born charges had missed their sum rule), 2 runs (100 to 102 atoms): 1,642 to 3,893 s each on 16 vCPUs (AMD EPYC)."]}